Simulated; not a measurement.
{"series": "A molecule breaks one of its bonds on a bare surface (the surface: bare Si(100), with buckled dimers (p(2×2)))", "what_changes": "the etchant", "about": "These values are gathered from the members' own records, and the series may have further members that aren't given here. A pair of members is compared in the methods that have both. The methods disagree on it if two put it in opposite orders, each by more than any stated margin, and it's otherwise too close to tell if one is within that margin. Signs are counted likewise. A percentage is null where the mean size is within the margin. Agreement between methods doesn't show that they're right.", "quantities": [{"quantity": "the barrier from the lowest earlier minimum on the surface to the saddle, in eV", "methods_and_checks": ["Plane-wave PAW DFT on slabs in the DFT code, with no zero-point terms. A learned potential proposed the structures, r²SCAN+rVV10 converged them, and any other method is a single point on those. This sort of step hasn't been checked against measurements. Where 17 saddles from the same search were set against experiments, mostly for small molecules on silicon and metals, r²SCAN+rVV10's energy from the gas was off by 0.38 eV on average (70% of their mean size), and too low in 16. RPBE has no dispersion term, so can put a state that dispersion binds, as it does a large adsorbed molecule, far too high. The methods' agreement is therefore also counted without it."], "members": [{"member": "CCl₄", "note": "Its own record lists a doubt.", "r²SCAN+rVV10": 0.0, "HSE06-D3(BJ)": 0.06, "rev-vdW-DF2": 0.0, "RPBE": -0.02}, {"member": "CF₄", "note": "Its own record lists a doubt.", "r²SCAN+rVV10": 1.09, "HSE06-D3(BJ)": 1.48, "rev-vdW-DF2": 1.04, "RPBE": 1.21}, {"member": "CHF₃", "note": "Its own record lists a doubt.", "r²SCAN+rVV10": 0.49, "HSE06-D3(BJ)": 0.75, "rev-vdW-DF2": 0.54, "RPBE": 0.8}, {"member": "CH₃Cl", "note": "Its own record lists a doubt.", "r²SCAN+rVV10": 0.15, "HSE06-D3(BJ)": 0.25, "rev-vdW-DF2": 0.13, "RPBE": 0.2}, {"member": "CH₃F", "note": "Its own record lists a doubt.", "r²SCAN+rVV10": 0.14, "HSE06-D3(BJ)": 0.25, "rev-vdW-DF2": 0.14, "RPBE": 0.24}, {"member": "COF₂", "note": "Its own record lists a doubt. Its path starts from an adduct with the surface, whose forming wasn't followed.", "r²SCAN+rVV10": 0.43, "HSE06-D3(BJ)": 0.54, "rev-vdW-DF2": 0.36, "RPBE": 0.42}, {"member": "Cl₂", "note": "A path with no barrier was found."}, {"member": "NF₃", "note": "Its own record lists a doubt.", "r²SCAN+rVV10": 0.13, "HSE06-D3(BJ)": 0.36, "rev-vdW-DF2": 0.01, "RPBE": 0.11}, {"member": "SF₆", "note": "Its own record lists a doubt.", "r²SCAN+rVV10": 0.42, "HSE06-D3(BJ)": 0.71, "rev-vdW-DF2": 0.22, "RPBE": 0.34}], "agreement": {"margin": 0.03, "all methods but RPBE": {"on_each_member's_sign": {"agree": 6, "disagree": 0, "too_close_to_tell": 2}, "on_each_pair's_order": {"agree": 23, "disagree": 3, "too_close_to_tell": 2}}, "all methods": {"on_each_member's_sign": {"agree": 6, "disagree": 0, "too_close_to_tell": 2}, "on_each_pair's_order": {"agree": 23, "disagree": 3, "too_close_to_tell": 2}}, "HSE06-D3(BJ) against r²SCAN+rVV10": {"on_each_member's_sign": {"agree": 7, "disagree": 0, "too_close_to_tell": 1}, "on_each_pair's_order": {"agree": 24, "disagree": 0, "too_close_to_tell": 4}, "mean_difference": 0.194, "mean_absolute_difference_as_percent_of_the_mean_size": 54.4, "mean_absolute_difference_in_changes_between_members_as_percent_of_their_mean_size": 36.2}, "rev-vdW-DF2 against r²SCAN+rVV10": {"on_each_member's_sign": {"agree": 6, "disagree": 0, "too_close_to_tell": 2}, "on_each_pair's_order": {"agree": 23, "disagree": 0, "too_close_to_tell": 5}, "mean_difference": -0.0512, "mean_absolute_difference_as_percent_of_the_mean_size": 17.9, "mean_absolute_difference_in_changes_between_members_as_percent_of_their_mean_size": 24.5}, "RPBE against r²SCAN+rVV10": {"on_each_member's_sign": {"agree": 7, "disagree": 0, "too_close_to_tell": 1}, "on_each_pair's_order": {"agree": 24, "disagree": 0, "too_close_to_tell": 4}, "mean_difference": 0.0562, "mean_absolute_difference_as_percent_of_the_mean_size": 24.9, "mean_absolute_difference_in_changes_between_members_as_percent_of_their_mean_size": 36.4}}}, {"quantity": "the largest rise on the whole way from the reactants to the products, any desorption included, in eV", "methods_and_checks": ["Plane-wave PAW DFT on slabs in the DFT code, with no zero-point terms. A learned potential proposed the structures, r²SCAN+rVV10 converged them, and any other method is a single point on those. This sort of step hasn't been checked against measurements. Where 17 saddles from the same search were set against experiments, mostly for small molecules on silicon and metals, r²SCAN+rVV10's energy from the gas was off by 0.38 eV on average (70% of their mean size), and too low in 16. RPBE has no dispersion term, so can put a state that dispersion binds, as it does a large adsorbed molecule, far too high. The methods' agreement is therefore also counted without it."], "members": [{"member": "CCl₄", "note": "Its own record lists a doubt.", "r²SCAN+rVV10": 0.0, "HSE06-D3(BJ)": 0.06, "rev-vdW-DF2": 0.0, "RPBE": 0.16}, {"member": "CF₄", "note": "Its own record lists a doubt.", "r²SCAN+rVV10": 1.09, "HSE06-D3(BJ)": 1.48, "rev-vdW-DF2": 1.04, "RPBE": 1.36}, {"member": "CHF₃", "note": "Its own record lists a doubt.", "r²SCAN+rVV10": 0.49, "HSE06-D3(BJ)": 0.75, "rev-vdW-DF2": 0.54, "RPBE": 0.89}, {"member": "CH₃Cl", "note": "Its own record lists a doubt.", "r²SCAN+rVV10": 0.15, "HSE06-D3(BJ)": 0.25, "rev-vdW-DF2": 0.13, "RPBE": 0.2}, {"member": "CH₃F", "note": "Its own record lists a doubt.", "r²SCAN+rVV10": 0.14, "HSE06-D3(BJ)": 0.25, "rev-vdW-DF2": 0.14, "RPBE": 0.34}, {"member": "COF₂", "note": "Its own record lists a doubt. Its path starts from an adduct with the surface, whose forming wasn't followed.", "r²SCAN+rVV10": 0.43, "HSE06-D3(BJ)": 0.54, "rev-vdW-DF2": 0.36, "RPBE": 0.42}, {"member": "Cl₂", "note": "No saddle was found. Its own record lists a doubt.", "r²SCAN+rVV10": 0.0}, {"member": "NF₃", "note": "Its own record lists a doubt.", "r²SCAN+rVV10": 0.13, "HSE06-D3(BJ)": 0.36, "rev-vdW-DF2": 0.01, "RPBE": 0.38}, {"member": "SF₆", "note": "Its own record lists a doubt.", "r²SCAN+rVV10": 0.42, "HSE06-D3(BJ)": 0.71, "rev-vdW-DF2": 0.22, "RPBE": 0.48}], "agreement": {"margin": 0.03, "all methods but RPBE": {"on_each_member's_sign": {"agree": 6, "disagree": 0, "too_close_to_tell": 2}, "on_each_pair's_order": {"agree": 23, "disagree": 3, "too_close_to_tell": 2}}, "all methods": {"on_each_member's_sign": {"agree": 6, "disagree": 0, "too_close_to_tell": 2}, "on_each_pair's_order": {"agree": 23, "disagree": 3, "too_close_to_tell": 2}}, "HSE06-D3(BJ) against r²SCAN+rVV10": {"on_each_member's_sign": {"agree": 7, "disagree": 0, "too_close_to_tell": 1}, "on_each_pair's_order": {"agree": 24, "disagree": 0, "too_close_to_tell": 4}, "mean_difference": 0.194, "mean_absolute_difference_as_percent_of_the_mean_size": 54.4, "mean_absolute_difference_in_changes_between_members_as_percent_of_their_mean_size": 36.2}, "rev-vdW-DF2 against r²SCAN+rVV10": {"on_each_member's_sign": {"agree": 6, "disagree": 0, "too_close_to_tell": 2}, "on_each_pair's_order": {"agree": 23, "disagree": 0, "too_close_to_tell": 5}, "mean_difference": -0.0512, "mean_absolute_difference_as_percent_of_the_mean_size": 17.9, "mean_absolute_difference_in_changes_between_members_as_percent_of_their_mean_size": 24.5}, "RPBE against r²SCAN+rVV10": {"on_each_member's_sign": {"agree": 7, "disagree": 0, "too_close_to_tell": 1}, "on_each_pair's_order": {"agree": 24, "disagree": 0, "too_close_to_tell": 4}, "mean_difference": 0.173, "mean_absolute_difference_as_percent_of_the_mean_size": 49.1, "mean_absolute_difference_in_changes_between_members_as_percent_of_their_mean_size": 43.3}}}, {"quantity": "the saddle's energy from the gas, in eV", "methods_and_checks": ["Plane-wave PAW DFT on slabs in the DFT code, with no zero-point terms. A learned potential proposed the structures, r²SCAN+rVV10 converged them, and any other method is a single point on those. This sort of step hasn't been checked against measurements. Where 17 saddles from the same search were set against experiments, mostly for small molecules on silicon and metals, r²SCAN+rVV10's energy from the gas was off by 0.38 eV on average (70% of their mean size), and too low in 16. RPBE has no dispersion term, so can put a state that dispersion binds, as it does a large adsorbed molecule, far too high. The methods' agreement is therefore also counted without it."], "members": [{"member": "CCl₄", "note": "Its own record lists a doubt.", "r²SCAN+rVV10": -0.54, "HSE06-D3(BJ)": -0.38, "rev-vdW-DF2": -0.54, "RPBE": 0.15}, {"member": "CF₄", "note": "Its own record lists a doubt.", "r²SCAN+rVV10": 0.89, "HSE06-D3(BJ)": 1.32, "rev-vdW-DF2": 0.88, "RPBE": 1.36}, {"member": "CHF₃", "note": "Its own record lists a doubt.", "r²SCAN+rVV10": 0.22, "HSE06-D3(BJ)": 0.51, "rev-vdW-DF2": 0.32, "RPBE": 0.89}, {"member": "CH₃Cl", "note": "Its own record lists a doubt.", "r²SCAN+rVV10": -0.53, "HSE06-D3(BJ)": -0.45, "rev-vdW-DF2": -0.46, "RPBE": 0.2}, {"member": "CH₃F", "note": "Its own record lists a doubt.", "r²SCAN+rVV10": -0.36, "HSE06-D3(BJ)": -0.15, "rev-vdW-DF2": -0.25, "RPBE": 0.34}, {"member": "COF₂", "note": "Its own record lists a doubt. Its path starts from an adduct with the surface, whose forming wasn't followed.", "r²SCAN+rVV10": -1.18, "HSE06-D3(BJ)": -0.84, "rev-vdW-DF2": -1.09, "RPBE": -0.35}, {"member": "Cl₂", "note": "A path with no barrier was found."}, {"member": "NF₃", "note": "Its own record lists a doubt.", "r²SCAN+rVV10": -0.17, "HSE06-D3(BJ)": 0.17, "rev-vdW-DF2": -0.19, "RPBE": 0.38}, {"member": "SF₆", "note": "Its own record lists a doubt.", "r²SCAN+rVV10": 0.16, "HSE06-D3(BJ)": 0.44, "rev-vdW-DF2": 0.0, "RPBE": 0.48}], "agreement": {"margin": 0.03, "all methods but RPBE": {"on_each_member's_sign": {"agree": 6, "disagree": 1, "too_close_to_tell": 1}, "on_each_pair's_order": {"agree": 27, "disagree": 1}}, "all methods": {"on_each_member's_sign": {"agree": 3, "disagree": 4, "too_close_to_tell": 1}, "on_each_pair's_order": {"agree": 27, "disagree": 1}}, "HSE06-D3(BJ) against r²SCAN+rVV10": {"on_each_member's_sign": {"agree": 7, "disagree": 1}, "on_each_pair's_order": {"agree": 27, "disagree": 0, "too_close_to_tell": 1}, "mean_difference": 0.266, "mean_absolute_difference_as_percent_of_the_mean_size": 52.6, "mean_absolute_difference_in_changes_between_members_as_percent_of_their_mean_size": 18.2}, "rev-vdW-DF2 against r²SCAN+rVV10": {"on_each_member's_sign": {"agree": 7, "disagree": 0, "too_close_to_tell": 1}, "on_each_pair's_order": {"agree": 27, "disagree": 0, "too_close_to_tell": 1}, "mean_difference": 0.0225, "mean_absolute_difference_as_percent_of_the_mean_size": 13.8, "mean_absolute_difference_in_changes_between_members_as_percent_of_their_mean_size": 13.9}, "RPBE against r²SCAN+rVV10": {"on_each_member's_sign": {"agree": 4, "disagree": 4}, "on_each_pair's_order": {"agree": 27, "disagree": 0, "too_close_to_tell": 1}, "mean_difference": 0.62, "mean_absolute_difference_as_percent_of_the_mean_size": 122.5, "mean_absolute_difference_in_changes_between_members_as_percent_of_their_mean_size": 26.0}}}, {"quantity": "the reaction energy, in eV", "methods_and_checks": ["Plane-wave PAW DFT on slabs in the DFT code, with no zero-point terms. A learned potential proposed the structures, r²SCAN+rVV10 converged them, and any other method is a single point on those. This sort of step hasn't been checked against measurements. Where 17 saddles from the same search were set against experiments, mostly for small molecules on silicon and metals, r²SCAN+rVV10's energy from the gas was off by 0.38 eV on average (70% of their mean size), and too low in 16. RPBE has no dispersion term, so can put a state that dispersion binds, as it does a large adsorbed molecule, far too high. The methods' agreement is therefore also counted without it. A member's note names its product. In a plain one just one of the gas's bonds has parted, no halogen has taken the site of one of the surface's anions, and no two of those have bonded. A product that has reacted further can lie far lower, and so doesn't compare with plain ones."], "members": [{"member": "CCl₄", "note": "Its own record lists a doubt. Its path ends as CCl (on 3 Si) + 3 Cl (each on 1 Si), with the surface's Si44–Si52 parted. That has reacted further, for -6.24 eV in r²SCAN+rVV10, and the value is to the lowest product found that hasn't. The lowest product found with no other bond of the gas parted is CCl₃ (on 1 Si) + Cl (on 1 Si).", "r²SCAN+rVV10": -4.17, "HSE06-D3(BJ)": -4.24, "rev-vdW-DF2": -3.86, "RPBE": -2.92}, {"member": "CF₄", "note": "Its own record lists a doubt. Its path ends as CF₃ (on 1 Si) + F (on 1 Si). It's to the lowest product found, which is at another bond or site than the path. The path's own is -3.05 eV in r²SCAN+rVV10. The lowest product found with no other bond of the gas parted is another form of CF₃ (on 1 Si) + F (on 1 Si).", "r²SCAN+rVV10": -3.13, "HSE06-D3(BJ)": -2.93, "rev-vdW-DF2": -2.96, "RPBE": -2.52}, {"member": "CHF₃", "note": "Its own record lists a doubt. Its path ends as CHF₂ (on 1 Si) + F (on 1 Si). It's to the lowest product found, which is at another bond or site than the path. The path's own is -2.68 eV in r²SCAN+rVV10. The lowest product found with no other bond of the gas parted is another form of CHF₂ (on 1 Si) + F (on 1 Si).", "r²SCAN+rVV10": -3.05, "HSE06-D3(BJ)": -2.87, "rev-vdW-DF2": -2.83, "RPBE": -2.4}, {"member": "CH₃Cl", "note": "Its own record lists a doubt. Its path ends as CH₃ (on 1 Si) + Cl (on 1 Si). It's to the lowest product found, which is at another bond or site than the path. The path's own is -3.30 eV in r²SCAN+rVV10. The lowest product found with no other bond of the gas parted is another form of CH₃ (on 1 Si) + Cl (on 1 Si).", "r²SCAN+rVV10": -3.68, "HSE06-D3(BJ)": -3.63, "rev-vdW-DF2": -3.36, "RPBE": -2.9}, {"member": "CH₃F", "note": "Its own record lists a doubt. Its path ends as CH₃ (on 1 Si) + F (on 1 Si). It's to the lowest product found, which is at another bond or site than the path. The path's own is -3.80 eV in r²SCAN+rVV10. The lowest product found with no other bond of the gas parted is another form of CH₃ (on 1 Si) + F (on 1 Si).", "r²SCAN+rVV10": -4.13, "HSE06-D3(BJ)": -3.97, "rev-vdW-DF2": -3.76, "RPBE": -3.38}, {"member": "COF₂", "note": "Its own record lists a doubt. Its path starts from an adduct with the surface, whose forming wasn't followed. Its path ends as COF (on 2 Si) + F (on 1 Si). It's to the lowest product found, which is at another bond or site than the path. The path's own is -3.12 eV in r²SCAN+rVV10. The lowest product found with no other bond of the gas parted is COF (on 1 Si) + F (on 1 Si).", "r²SCAN+rVV10": -3.46, "HSE06-D3(BJ)": -3.27, "rev-vdW-DF2": -3.25, "RPBE": -2.82}, {"member": "Cl₂", "note": "Its own record lists a doubt. Its path ends as 2 Cl (each on 1 Si). It's to the lowest product found, which is at another bond or site than the path. The path's own is -5.37 eV in r²SCAN+rVV10. The lowest product found is another form of 2 Cl (each on 1 Si).", "r²SCAN+rVV10": -5.67, "HSE06-D3(BJ)": -5.59, "rev-vdW-DF2": -5.21, "RPBE": -4.76}, {"member": "NF₃", "note": "Its own record lists a doubt. Its path ends as F (on 1 Si) + NF₂ (on 1 Si). It's to the lowest product found, which is at another bond or site than the path. The path's own is -4.75 eV in r²SCAN+rVV10. The lowest product found with no other bond of the gas parted is another form of F (on 1 Si) + NF₂ (on 1 Si).", "r²SCAN+rVV10": -5.1, "HSE06-D3(BJ)": -4.93, "rev-vdW-DF2": -4.78, "RPBE": -4.25}, {"member": "SF₆", "note": "Its own record lists a doubt. Its path ends as 3 F (each on 1 Si) + SF₃ (on 1 Si). That has reacted further, for -8.37 eV in r²SCAN+rVV10, and the value is to the lowest product found that hasn't. The lowest product found with no other bond of the gas parted is F (on 1 Si) + SF₅ (on 1 Si).", "r²SCAN+rVV10": -3.83, "HSE06-D3(BJ)": -3.68, "rev-vdW-DF2": -3.82, "RPBE": -3.16}], "agreement": {"margin": 0.03, "all methods but RPBE": {"on_each_member's_sign": {"agree": 9, "disagree": 0}, "on_each_pair's_order": {"agree": 35, "disagree": 1}}, "all methods": {"on_each_member's_sign": {"agree": 9, "disagree": 0}, "on_each_pair's_order": {"agree": 32, "disagree": 3, "too_close_to_tell": 1}}, "HSE06-D3(BJ) against r²SCAN+rVV10": {"on_each_member's_sign": {"agree": 9, "disagree": 0}, "on_each_pair's_order": {"agree": 36, "disagree": 0}, "mean_difference": 0.123, "mean_absolute_difference_as_percent_of_the_mean_size": 3.5, "mean_absolute_difference_in_changes_between_members_as_percent_of_their_mean_size": 9.4}, "rev-vdW-DF2 against r²SCAN+rVV10": {"on_each_member's_sign": {"agree": 9, "disagree": 0}, "on_each_pair's_order": {"agree": 35, "disagree": 1}, "mean_difference": 0.266, "mean_absolute_difference_as_percent_of_the_mean_size": 6.6, "mean_absolute_difference_in_changes_between_members_as_percent_of_their_mean_size": 14.9}, "RPBE against r²SCAN+rVV10": {"on_each_member's_sign": {"agree": 9, "disagree": 0}, "on_each_pair's_order": {"agree": 33, "disagree": 2, "too_close_to_tell": 1}, "mean_difference": 0.79, "mean_absolute_difference_as_percent_of_the_mean_size": 19.6, "mean_absolute_difference_in_changes_between_members_as_percent_of_their_mean_size": 21.2}}}, {"quantity": "the adsorption energy, in eV", "methods_and_checks": ["Plane-wave PAW DFT on slabs in the DFT code, with no zero-point terms. A learned potential proposed the structures, r²SCAN+rVV10 converged them, and any other method is a single point on those. This sort of step hasn't been checked against measurements. Where 17 saddles from the same search were set against experiments, mostly for small molecules on silicon and metals, r²SCAN+rVV10's energy from the gas was off by 0.38 eV on average (70% of their mean size), and too low in 16. RPBE has no dispersion term, so can put a state that dispersion binds, as it does a large adsorbed molecule, far too high. The methods' agreement is therefore also counted without it."], "members": [{"member": "CF₄", "note": "Its own record lists a doubt.", "r²SCAN+rVV10": -0.2, "HSE06-D3(BJ)": -0.16, "rev-vdW-DF2": -0.16, "RPBE": 0.15}, {"member": "CHF₃", "note": "Its own record lists a doubt.", "r²SCAN+rVV10": -0.26, "HSE06-D3(BJ)": -0.24, "rev-vdW-DF2": -0.23, "RPBE": 0.09}, {"member": "CH₃Cl", "note": "Its own record lists a doubt.", "r²SCAN+rVV10": -0.68, "HSE06-D3(BJ)": -0.7, "rev-vdW-DF2": -0.59, "RPBE": 0.0}, {"member": "CH₃F", "note": "Its own record lists a doubt.", "r²SCAN+rVV10": -0.49, "HSE06-D3(BJ)": -0.41, "rev-vdW-DF2": -0.39, "RPBE": 0.11}, {"member": "COF₂", "note": "Its lowest adsorbed state is an adduct, at -1.61 eV in r²SCAN+rVV10. Its path starts from an adduct with the surface, whose forming wasn't followed."}, {"member": "NF₃", "note": "Its own record lists a doubt.", "r²SCAN+rVV10": -0.3, "HSE06-D3(BJ)": -0.19, "rev-vdW-DF2": -0.2, "RPBE": 0.27}, {"member": "SF₆", "note": "Its own record lists a doubt.", "r²SCAN+rVV10": -0.26, "HSE06-D3(BJ)": -0.27, "rev-vdW-DF2": -0.23, "RPBE": 0.15}], "agreement": {"margin": 0.03, "all methods but RPBE": {"on_each_member's_sign": {"agree": 6, "disagree": 0}, "on_each_pair's_order": {"agree": 11, "disagree": 2, "too_close_to_tell": 2}}, "all methods": {"on_each_member's_sign": {"agree": 0, "disagree": 5, "too_close_to_tell": 1}, "on_each_pair's_order": {"agree": 9, "disagree": 3, "too_close_to_tell": 3}}, "HSE06-D3(BJ) against r²SCAN+rVV10": {"on_each_member's_sign": {"agree": 6, "disagree": 0}, "on_each_pair's_order": {"agree": 11, "disagree": 2, "too_close_to_tell": 2}, "mean_difference": 0.0367, "mean_absolute_difference_as_percent_of_the_mean_size": 12.8, "mean_absolute_difference_in_changes_between_members_as_percent_of_their_mean_size": 30.0}, "rev-vdW-DF2 against r²SCAN+rVV10": {"on_each_member's_sign": {"agree": 6, "disagree": 0}, "on_each_pair's_order": {"agree": 12, "disagree": 0, "too_close_to_tell": 3}, "mean_difference": 0.065, "mean_absolute_difference_as_percent_of_the_mean_size": 17.8, "mean_absolute_difference_in_changes_between_members_as_percent_of_their_mean_size": 19.5}, "RPBE against r²SCAN+rVV10": {"on_each_member's_sign": {"agree": 0, "disagree": 5, "too_close_to_tell": 1}, "on_each_pair's_order": {"agree": 9, "disagree": 3, "too_close_to_tell": 3}, "mean_difference": 0.493, "mean_absolute_difference_as_percent_of_the_mean_size": 135.2, "mean_absolute_difference_in_changes_between_members_as_percent_of_their_mean_size": 81.8}}}]}